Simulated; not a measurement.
{"formula": "Pr3Pt4", "space_group": "R-3", "property": "relaxed structure and formation energy", "method": {"name": "r²SCAN", "program": "our DFT code", "known_error": "On compounds of trivalent lanthanides with 4f in the core in our tests, it missed measured volumes by 1.5% and five formation enthalpies by 0.1 eV per atom on average. Its competing phases and elements may have used one too. Put on one zero, their energies agreed within 0.13 meV per atom in nine of ten, but about one magnetic run in fifty ended in another state."}, "notes": ["A learned potential took the relaxation's first steps, and DFT finished it. No distortion of lower symmetry was looked for, except any that an order of spins or orbitals brings, so the crystal may be unstable against one.", "The values with spin–orbit coupling rest on a further run, with no atom moved. All the others leave it out. In our tests on six compounds, our DFT code and VASP differed by 0.01 eV per atom on average in the coupling's effect on the formation energy. The coupling's change in the states at the Fermi level is from a coarse mesh of k-points, which in our tests left it up to 0.06 per eV per atom off.", "The hull is built from a list of measured and predicted phases of these elements, in the same method. Most of those were relaxed by a learned potential and then loosely by DFT, which in a few left the potential's cell as it was.", "The states at the Fermi level are averaged over about 0.1 eV.", "A label such as Pt1 counts that element's sites, in the structure's order.", "The formation energy is relative to double hcp Pr and fcc Pt.", "Our list of phases has no other structure of this formula, so none was compared.", "Pr is calculated as trivalent, with its 4f electrons held in the core, so their moment and levels are left out. Its PAW file is pslibrary's, regenerated with an added f projector that was set by agreement with VASP.", "Holding 4f in the core leaves false steps in formation energy from one lanthanide to the next. The energy above the hull mostly cancels these steps. A frozen 4f shell overstates the lanthanides' contraction.", "Its values with spin–orbit coupling are our DFT code's without it, plus the changes that VASP finds in r²SCAN, since our DFT code can't add it with our PAW files that hold 4f electrons in the core."], "structure": {"cell": {"a": 13.781, "c": 5.826}, "sites": [["Pr", "18f", 0.0435, 0.2089, 0.24], ["Pt", "3a", 0, 0, 0], ["Pt", "3b", 0, 0, 0.5], ["Pt", "18f", 0.0542, 0.4451, 0.3882]], "relaxed_in": "r²SCAN", "before_relaxation": {"source": "a calculated one from the Materials Project", "space_group": "R-3", "cell": {"a": 13.786, "c": 5.821}, "sites": [["Pr", "18f", 0.0437, 0.209, 0.2397], ["Pt", "3a", 0, 0, 0], ["Pt", "3b", 0, 0, 0.5], ["Pt", "18f", 0.0541, 0.4454, 0.3877]]}}, "values": {"formation_energy_eV_per_atom": -1.151, "energy_above_hull_meV_per_atom": 17, "band_gap_eV": 0.0, "states_at_fermi_level_per_eV_per_atom": 0.44, "unenhanced_sommerfeld_coefficient_mJ_per_K2_per_mol_of_atoms": 1.04, "density_g_per_cm3": 12.51, "volume_Å3_per_atom": 22.82, "magnetic_order_without_4f_moments": "none", "formation_energy_with_spin_orbit_eV_per_atom": -1.125, "band_gap_with_spin_orbit_eV": 0.0, "states_at_fermi_level_with_spin_orbit_per_eV_per_atom": 0.47, "dimensions_of_bonding": 3, "is_polar": false, "nearest_neighbours_Å": {"Pt–Pt": 2.91, "Pr–Pt": 2.93}, "neighbours": {"Pr": "9 Pt at 2.93 to 3.37 Å and 3 Pr (1 at 3.58 and 2 at 3.84 Å)", "Pt1": "2 Pt at 2.91 Å and 6 Pr at 2.98 Å", "Pt2": "2 Pt at 2.91 Å and 6 Pr at 3.04 Å", "Pt3": "3 Pt (1 at 2.91 and 2 at 3.02 Å) and 7 Pr at 2.93 to 3.37 Å"}, "lowest_mixture_of_other_formulas": [{"formula": "PrPt", "space_group": "Pnma", "share_of_atoms": 0.571, "formation_energy_eV_per_atom": -1.211, "structure_is_from": "the Materials Project"}, {"formula": "PrPt2", "space_group": "Fd-3m", "share_of_atoms": 0.429, "formation_energy_eV_per_atom": -1.11, "structure_is_from": "the Materials Project"}], "energy_above_that_mixture_meV_per_atom": 17}, "notes_on_the_results": {"notes": ["The relaxed crystal is itself among the listed phases, one from the Materials Project, and the Materials Project or the COD lists a sample in its space group.", "No lower state came from starting with parallel spins."]}, "run_times": {"relaxation_and_ground_state": ["The learned potential PET-OMat, first guess at the structure, which DFT may not use (14 atoms): 15 s on 4 vCPUs (AMD EPYC).", "Our DFT code, r²SCAN single point, 2 runs (14 atoms): 17 s (112 k-points, light settings) and 22 s (32 k-points, spin-polarised) on 4 vCPUs (AMD EPYC).", "Our DFT code, r²SCAN single point, 3 runs (14 atoms): from 11 s (112 k-points, spin-polarised, light settings) to 16 s (320 k-points) on 16 vCPUs (AMD EPYC), summing to 40 s.", "Our DFT code, r²SCAN relaxation (14 atoms, 135 k-points, 4 steps): 18 s on 16 vCPUs (AMD EPYC).", "Our DFT code, r²SCAN single point with band energies (14 atoms, 175 k-points, bands at 154 k-points): 23 s on 16 vCPUs (AMD EPYC)."]}}